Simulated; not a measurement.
{"series": "Ions by the loss of H from SiHClₙI, in the gas", "what_changes": "the number of Cl ligands, n", "about": "These values are gathered from the members' own records, and the series may have further members that aren't given here. A pair of members is compared in the methods that have both. The methods disagree on it if two put it in opposite orders, each by more than any stated margin, and it's otherwise too close to tell if one is within that margin. Signs are counted likewise. A percentage is null where the mean size is within the margin. Agreement between methods doesn't show that they're right.", "quantities": [{"quantity": "the threshold at 0 K of dissociative attachment, with the electron on what is lost, in eV", "methods_and_checks": ["A threshold is the least energy that an electron has to bring for the parts at rest, with no barrier or resonance calculated, and a negative one means that the step gives out energy. Single points in PySCF, in a triple-zeta basis with diffuse functions (quadruple zeta for CCSD(T)), on ωB97X-D3(BJ) structures, with a shared spin–orbit shift and, unless the value is vertical, zero-point energy. A member may never have been made. Each ion has the lowest form that any start reached. Other isomers weren't searched for, and may lie lower. Thresholds of attachment aren't checked against measurements."], "members": [{"member": "e⁻ + SiHI → SiI + H⁻", "ωB97M-V": 2.33, "PBE0-D3(BJ)": 2.31, "r²SCAN-D4": 2.23, "B2GP-PLYP-D3(BJ)": 2.44, "CCSD(T)": 2.32}, {"member": "e⁻ + SiHClI → SiClI + H⁻", "ωB97M-V": 1.17, "PBE0-D3(BJ)": 1.53, "r²SCAN-D4": 1.57, "B2GP-PLYP-D3(BJ)": 1.53, "CCSD(T)": 1.33}, {"member": "e⁻ + SiHCl2I → SiCl2I + H⁻", "ωB97M-V": 3.02, "PBE0-D3(BJ)": 2.96, "r²SCAN-D4": 2.86, "B2GP-PLYP-D3(BJ)": 3.15, "CCSD(T)": 3.07}], "agreement": {"margin": 0.05, "all methods": {"on_each_member's_sign": {"agree": 3, "disagree": 0}, "on_each_pair's_order": {"agree": 3, "disagree": 0}}, "PBE0-D3(BJ) against ωB97M-V": {"on_each_member's_sign": {"agree": 3, "disagree": 0}, "on_each_pair's_order": {"agree": 3, "disagree": 0}, "mean_difference": 0.0933, "mean_absolute_difference_as_percent_of_the_mean_size": 6.7, "mean_absolute_difference_in_changes_between_members_as_percent_of_their_mean_size": 22.7}, "r²SCAN-D4 against ωB97M-V": {"on_each_member's_sign": {"agree": 3, "disagree": 0}, "on_each_pair's_order": {"agree": 3, "disagree": 0}, "mean_difference": 0.0467, "mean_absolute_difference_as_percent_of_the_mean_size": 10.1, "mean_absolute_difference_in_changes_between_members_as_percent_of_their_mean_size": 30.3}, "B2GP-PLYP-D3(BJ) against ωB97M-V": {"on_each_member's_sign": {"agree": 3, "disagree": 0}, "on_each_pair's_order": {"agree": 3, "disagree": 0}, "mean_difference": 0.2, "mean_absolute_difference_as_percent_of_the_mean_size": 9.2, "mean_absolute_difference_in_changes_between_members_as_percent_of_their_mean_size": 13.5}, "CCSD(T) against ωB97M-V": {"on_each_member's_sign": {"agree": 3, "disagree": 0}, "on_each_pair's_order": {"agree": 3, "disagree": 0}, "mean_difference": 0.0667, "mean_absolute_difference_as_percent_of_the_mean_size": 3.4, "mean_absolute_difference_in_changes_between_members_as_percent_of_their_mean_size": 9.2}}}, {"quantity": "the threshold at 0 K of dissociative ionisation, in eV", "methods_and_checks": ["A threshold is the least energy that an electron has to bring for the parts at rest, with no barrier or resonance calculated, and a negative one means that the step gives out energy. Single points in PySCF, in a triple-zeta basis with diffuse functions (quadruple zeta for CCSD(T)), on ωB97X-D3(BJ) structures, with a shared spin–orbit shift and, unless the value is vertical, zero-point energy. A member may never have been made. Each ion has the lowest form that any start reached. Other isomers weren't searched for, and may lie lower. The check that follows covers only the members that are marked as within it. On 16 measured thresholds of dissociative ionisation (of halomethanes, three hydrides and three carbonyls), ωB97M-V is off by a mean of 0.25 eV (2.1%), which passes the limit of 3% that was set beforehand, as do its trends."], "members": [{"member": "e⁻ + SiHI → SiI⁺ + H + 2 e⁻", "ωB97M-V": 10.18, "PBE0-D3(BJ)": 10.22, "r²SCAN-D4": 10.26, "B2GP-PLYP-D3(BJ)": 10.1, "CCSD(T)": 10.22}, {"member": "e⁻ + SiHClI → SiClI⁺ + H + 2 e⁻", "ωB97M-V": 11.05, "PBE0-D3(BJ)": 11.07, "r²SCAN-D4": 11.09, "B2GP-PLYP-D3(BJ)": 11.02, "CCSD(T)": 11.13}, {"member": "e⁻ + SiHCl2I → SiCl2I⁺ + H + 2 e⁻", "ωB97M-V": 11.32, "PBE0-D3(BJ)": 11.24, "r²SCAN-D4": 11.25, "B2GP-PLYP-D3(BJ)": 11.22, "CCSD(T)": 11.36}], "agreement": {"margin": 0.05, "all methods": {"on_each_member's_sign": {"agree": 3, "disagree": 0}, "on_each_pair's_order": {"agree": 3, "disagree": 0}}, "PBE0-D3(BJ) against ωB97M-V": {"on_each_member's_sign": {"agree": 3, "disagree": 0}, "on_each_pair's_order": {"agree": 3, "disagree": 0}, "mean_difference": -0.00667, "mean_absolute_difference_as_percent_of_the_mean_size": 0.4, "mean_absolute_difference_in_changes_between_members_as_percent_of_their_mean_size": 10.5}, "r²SCAN-D4 against ωB97M-V": {"on_each_member's_sign": {"agree": 3, "disagree": 0}, "on_each_pair's_order": {"agree": 3, "disagree": 0}, "mean_difference": 0.0167, "mean_absolute_difference_as_percent_of_the_mean_size": 0.6, "mean_absolute_difference_in_changes_between_members_as_percent_of_their_mean_size": 13.2}, "B2GP-PLYP-D3(BJ) against ωB97M-V": {"on_each_member's_sign": {"agree": 3, "disagree": 0}, "on_each_pair's_order": {"agree": 3, "disagree": 0}, "mean_difference": -0.07, "mean_absolute_difference_as_percent_of_the_mean_size": 0.6, "mean_absolute_difference_in_changes_between_members_as_percent_of_their_mean_size": 6.1}, "CCSD(T) against ωB97M-V": {"on_each_member's_sign": {"agree": 3, "disagree": 0}, "on_each_pair's_order": {"agree": 3, "disagree": 0}, "mean_difference": 0.0533, "mean_absolute_difference_as_percent_of_the_mean_size": 0.5, "mean_absolute_difference_in_changes_between_members_as_percent_of_their_mean_size": 3.5}}}, {"quantity": "the threshold at 0 K of dissociative attachment, with the electron on what remains, in eV", "methods_and_checks": ["A threshold is the least energy that an electron has to bring for the parts at rest, with no barrier or resonance calculated, and a negative one means that the step gives out energy. Single points in PySCF, in a triple-zeta basis with diffuse functions (quadruple zeta for CCSD(T)), on ωB97X-D3(BJ) structures, with a shared spin–orbit shift and, unless the value is vertical, zero-point energy. A member may never have been made. Each ion has the lowest form that any start reached. Other isomers weren't searched for, and may lie lower. Thresholds of attachment aren't checked against measurements."], "members": [{"member": "e⁻ + SiHI → SiI⁻ + H", "ωB97M-V": 1.67, "PBE0-D3(BJ)": 1.32, "r²SCAN-D4": 1.28, "B2GP-PLYP-D3(BJ)": 1.51, "CCSD(T)": 1.52}, {"member": "e⁻ + SiHClI → SiClI⁻ + H", "ωB97M-V": 0.5, "PBE0-D3(BJ)": 0.5, "r²SCAN-D4": 0.59, "B2GP-PLYP-D3(BJ)": 0.55, "CCSD(T)": 0.54}, {"member": "e⁻ + SiHCl2I → SiCl2I⁻ + H", "ωB97M-V": 0.62, "PBE0-D3(BJ)": 0.61, "r²SCAN-D4": 0.69, "B2GP-PLYP-D3(BJ)": 0.67, "CCSD(T)": 0.73}], "agreement": {"margin": 0.05, "all methods": {"on_each_member's_sign": {"agree": 3, "disagree": 0}, "on_each_pair's_order": {"agree": 3, "disagree": 0}}, "PBE0-D3(BJ) against ωB97M-V": {"on_each_member's_sign": {"agree": 3, "disagree": 0}, "on_each_pair's_order": {"agree": 3, "disagree": 0}, "mean_difference": -0.12, "mean_absolute_difference_as_percent_of_the_mean_size": 12.9, "mean_absolute_difference_in_changes_between_members_as_percent_of_their_mean_size": 29.9}, "r²SCAN-D4 against ωB97M-V": {"on_each_member's_sign": {"agree": 3, "disagree": 0}, "on_each_pair's_order": {"agree": 3, "disagree": 0}, "mean_difference": -0.0767, "mean_absolute_difference_as_percent_of_the_mean_size": 19.7, "mean_absolute_difference_in_changes_between_members_as_percent_of_their_mean_size": 41.0}, "B2GP-PLYP-D3(BJ) against ωB97M-V": {"on_each_member's_sign": {"agree": 3, "disagree": 0}, "on_each_pair's_order": {"agree": 3, "disagree": 0}, "mean_difference": -0.02, "mean_absolute_difference_as_percent_of_the_mean_size": 9.3, "mean_absolute_difference_in_changes_between_members_as_percent_of_their_mean_size": 17.9}, "CCSD(T) against ωB97M-V": {"on_each_member's_sign": {"agree": 3, "disagree": 0}, "on_each_pair's_order": {"agree": 3, "disagree": 0}, "mean_difference": 0.0, "mean_absolute_difference_as_percent_of_the_mean_size": 10.8, "mean_absolute_difference_in_changes_between_members_as_percent_of_their_mean_size": 22.2}}}]}